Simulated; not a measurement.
{"formula": "La3IrAu", "space_group": "Pnma", "property": "Mössbauer parameters", "of": {"nucleus": "197Au"}, "method": {"name": "r²SCAN", "program": "dft", "known_error": "Those of linear gold(I) were 11 to 38% too small, and those of square-planar gold(III) up to 1.9 mm/s off, most of all where the measured one is near zero."}, "notes": ["Spin–orbit coupling is left out, which can move the gradients at and beside Ir and Au. In our tests it moved some heavy elements' by next to nothing, and Bi's in Bi₂Se₃ by over half.", "The line was fitted to shifts from −1.47 to +2.45 mm/s, so one outside that range may be further off."], "structure": {"cell": {"a": 9.039, "b": 4.274, "c": 15.368}, "sites": [["La", "4c", 0.0134, 0.25, 0.1048], ["La", "4c", 0.1699, 0.25, 0.7053], ["La", "4c", 0.354, 0.25, 0.9531], ["Ir", "4c", 0.2943, 0.25, 0.5418], ["Au", "4c", 0.1206, 0.25, 0.3013]], "relaxed_in": "r²SCAN", "starting_structure": "a guess, made by putting other elements into another crystal's structure, and relaxing or resizing it with learned potentials"}, "values": {"sites": {"Au": {"isomer_shift_mm_per_s": null, "quadrupole_splitting_mm_per_s": -2.31, "Vzz_1e21_V_per_m2": -20.6, "asymmetry": 0.59, "Vzz_axis": "at 78° to its shortest bond (to La)"}}}, "ground_state": {"method": "r²SCAN", "program": "dft", "energy_above_hull_meV_per_atom": 8, "magnetic_order": "none"}, "notes_on_the_results": {"notes": ["The parameters are for atoms at rest. Velocities are for the γ ray of 77.3 keV. The splitting has the sign of eQVzz, for the ground level's tabulated quadrupole moment Q of +547 mb (Stone, IAEA, INDC(NDS)-0833, 2021).", "At Au the isomer shift comes out as +7.47 mm/s.", "By Löwdin's projections in the DFT code, Au's d orbitals hold 9.60 electrons, and dxy + dx²−y² − (dxz + dyz)/2 − dz² is −0.01, with z along the axis of Vzz. These counts move charge from anions to cations, so they compare only between sites with like neighbours, and to about 0.03 electron. A positive imbalance makes Vzz more positive, but uneven p orbitals, which aren't counted, often outweigh it.", "The isomer shift is against a source in Pt, from the density at the nucleus by a straight line that is fitted to the measured shifts of 12 sites. It misses those by nearly a fifth of their range, so the shift isn't given as a value."]}, "run_times": {"this_property": ["r²SCAN single point with electric field gradients (20 atoms, 300 k-points): 3.6 min on 4 vCPUs (Intel Xeon).", "r²SCAN single point with electric field gradients on a coarser k-mesh as a check (20 atoms, 144 k-points): 81 s on 4 vCPUs (Intel Xeon).", "r²SCAN single point (20 atoms, 144 k-points): 55 s on 16 vCPUs (Intel Xeon).", "Together these used 34 vCPU-minutes."]}}